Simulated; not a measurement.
{"series": "Al(MeCp)(CH3)* (MeCp is methylcyclopentadienyl, C6H7), on the clean faces of conductors", "what_changes": "the face", "about": "These values are gathered from the members' own records, and the series may have further members that aren't given here. A pair of members is compared in the methods that have both. The methods disagree on it if two put it in opposite orders, each by more than any stated margin, and it's otherwise too close to tell if one is within that margin. Signs are counted likewise. A percentage is null where the mean size is within the margin. Agreement between methods doesn't show that they're right.", "quantities": [{"quantity": "the energy of Al(solid) + 7 CH4(g) → Al(MeCp)(CH3)* + 9 H2(g), in eV", "methods_and_checks": ["Plane-wave PAW DFT. rev-vdW-DF2 made the structures and vibrations, from starts that learned potentials proposed, and r²SCAN+rVV10, optB88-vdW and RPBE are single points on those structures. optB88-vdW is close kin to rev-vdW-DF2, so their agreement shows little, and RPBE has no dispersion, so it binds large fragments too weakly. A star marks what is adsorbed. Each fragment is alone in its cell on a clean face, where a film that grows is crowded and rough. Energies are electronic, with no zero-point energy unless they say so. Against 9 binding energies of H, O and small molecules on Ru, Rh and Ir, derived from measurements, the mean absolute error was 0.33 eV (29% of the mean size) in rev-vdW-DF2, 0.49 (43%) in r²SCAN+rVV10, 0.33 (29%) in optB88-vdW and 0.29 (25%) in RPBE. In rev-vdW-DF2, all of them were too strong. RPBE's error is mostly that of NH₃ and two alkanes, which it binds too weakly or not at all. In rev-vdW-DF2, 7 differences between them of over 0.2 eV (0.61 on average) were 25% off, and 100% had the right sign. So rev-vdW-DF2 missed our pass mark (0.2 eV and 25%, with differences under 50% off and 85% right in sign). Trends between faces are barely tested. No measured case had a halogen, a precursor or a large ligand, or was on Mo or a compound. In all 26 whole reactions that were checked against tabulated enthalpies (of metal halides, carbonyls and RuO₄), all four methods put the way from the gaseous precursor to the film too far uphill, by a mean 1.6 to 1.9 eV a molecule (47% to 57% of the mean size). Their spread doesn't show this error, and how it's shared among the steps is unknown."], "members": [{"member": "Al₃Sc(111)", "rev-vdW-DF2": 5.78, "r²SCAN+rVV10": 6.65, "optB88-vdW": 5.58, "RPBE": 7.84}, {"member": "D0₂₃-ZrAl₃(110)", "note": "In DFT 1 of its 5 starts didn't stay whole, and the lowest of those became Al(CH3)* + (MeCp)*, so this minimum may be a high and short-lived one, whose energy is no guide to how strongly the face binds it.", "rev-vdW-DF2": 5.67, "r²SCAN+rVV10": 6.5, "optB88-vdW": 5.54, "RPBE": 7.57}], "agreement": {"margin": 0.05, "all methods but RPBE": {"on_each_member's_sign": {"agree": 2, "disagree": 0}, "on_each_pair's_order": {"agree": 0, "disagree": 0, "too_close_to_tell": 1}}, "all methods": {"on_each_member's_sign": {"agree": 2, "disagree": 0}, "on_each_pair's_order": {"agree": 0, "disagree": 0, "too_close_to_tell": 1}}, "r²SCAN+rVV10 against rev-vdW-DF2": {"on_each_member's_sign": {"agree": 2, "disagree": 0}, "on_each_pair's_order": {"agree": 1, "disagree": 0}, "mean_difference": 0.85, "mean_absolute_difference_as_percent_of_the_mean_size": 14.8, "mean_absolute_difference_in_changes_between_members_as_percent_of_their_mean_size": 36.4}, "optB88-vdW against rev-vdW-DF2": {"on_each_member's_sign": {"agree": 2, "disagree": 0}, "on_each_pair's_order": {"agree": 0, "disagree": 0, "too_close_to_tell": 1}, "mean_difference": -0.165, "mean_absolute_difference_as_percent_of_the_mean_size": 2.9, "mean_absolute_difference_in_changes_between_members_as_percent_of_their_mean_size": 63.6}, "RPBE against rev-vdW-DF2": {"on_each_member's_sign": {"agree": 2, "disagree": 0}, "on_each_pair's_order": {"agree": 1, "disagree": 0}, "mean_difference": 1.98, "mean_absolute_difference_as_percent_of_the_mean_size": 34.6, "mean_absolute_difference_in_changes_between_members_as_percent_of_their_mean_size": 145.5}}}]}